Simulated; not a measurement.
{"formula": "Mg3Al2Si3O12", "space_group": "Ia-3d", "property": "the optical frequencies, with the atoms that move in each", "method": {"name": "lattice dynamics at Γ, starting from the crystal as relaxed in HSEsol", "program": "our DFT code", "run_in": "HSEsol", "as_run": ["Our DFT code calculated the vibrations at Γ by perturbation theory in HSEsol, for the relaxed crystal. The force constants come from a coarser k-mesh than usual, and are corrected by the change that r²SCAN shows between the two."], "in_general": "The harmonic frequencies at the zone centre of the primitive cell are calculated in the ground state's own method and magnetic order, for a metal or an insulator. They leave out the longitudinal shift, anharmonicity and the rest of the zone, so they can't show that a crystal is stable. Against 15 or more crystals' measurements, r²SCAN's and HSE06's highest frequency was typically 2 or 3% off, more if soft. Our DFT code gives the force constants, or VASP the forces on displaced atoms, from which our own scripts take them. The scripts impose the crystal's symmetry and the acoustic sum rule, and find the modes."}, "notes": ["Our DFT code calculated the vibrations at Γ by perturbation theory in HSEsol, for the relaxed crystal. The force constants come from a coarser k-mesh than usual, and are corrected by the change that r²SCAN shows between the two."], "structure": {"cell": {"a": 11.375}, "sites": [["Mg", "24c", 0.125, 0, 0.25], ["Al", "16a", 0, 0, 0], ["Si", "24d", 0.375, 0, 0.25], ["O", "96h", 0.0328, 0.551, 0.3468]], "relaxed_in": "HSEsol", "starting_structure": "a measured one from the Crystallography Open Database"}, "values": {"lowest_optical_vibration_at_Γ_in_cm⁻¹": 125, "highest_vibration_at_Γ_without_the_longitudinal_shift_in_cm⁻¹": 1088}, "notes_on_the_results": {"notes": ["Optical vibrations at Γ in cm⁻¹, each with the element that has the largest share of its kinetic energy: 125 (×3, 78% Mg), 133 (×3, 65% Mg), 136 (×3, 93% Mg), 139 (×3, 55% O), 140 (74% O), 167 (×3, 91% Mg), 174 (×3, 60% Mg), 179 (×3, 77% O), 194 (×3, 80% Mg), 203 (×3, 55% O), 211 (×2, 41% Mg), 211 (×3, 39% Mg), 211 (×2, 58% O), 212 (×3, 63% O), 220 (×3, 59% O), 224 (×3, 45% O), 239 (55% Mg), 262 (×3, 45% O), 267 (×3, 82% O), 271 (×3, 83% Mg), 283 (×3, 84% O), 291 (×3, 40% O), 291 (×3, 64% O), 304 (×2, 72% Mg), 314 (67% O), 315 (×2, 99% O), 316 (55% O), 316 (85% Mg), 323 (×3, 64% O), 330 (×3, 86% Mg), 339 (×3, 58% O), 339 (×3, 43% Mg), 344 (×2, 60% O), 345 (×3, 70% O), 347 (×3, 63% O), 347 (×3, 80% O), 351 (×2, 69% O), 355 (×3, 72% O), 367 (100% O), 377 (×2, 75% O), 377 (54% O), 380 (×2, 82% O), 383 (×3, 87% O), 384 (×3, 61% O), 388 (×3, 78% O), 395 (88% O), 408 (×3, 66% O), 425 (×3, 43% Al), 435 (×2, 50% O), 449 (79% O), 459 (×3, 60% O), 462 (×3, 58% Al), 470 (66% O), 479 (×3, 87% O), 480 (×3, 92% O), 495 (×3, 89% O), 507 (×3, 76% O), 508 (×3, 78% O), 514 (×2, 57% O), 515 (×3, 73% O), 526 (×2, 98% O), 526 (71% Al), 541 (×3, 52% Al), 547 (×3, 42% O), 560 (×2, 75% O), 566 (100% O), 583 (×3, 86% O), 587 (63% O), 591 (×3, 45% O), 604 (×3, 91% O), 634 (×2, 74% O), 645 (×3, 67% O), 652 (×3, 80% O), 656 (×3, 62% O), 666 (×2, 60% O), 677 (×3, 60% O), 723 (66% O), 878 (×3, 64% O), 884 (×2, 100% O), 893 (×3, 59% O), 895 (×3, 80% O), 895 (×3, 61% O), 904 (×3, 94% O), 925 (×3, 63% O), 927 (×3, 58% O), 927 (98% O), 929 (×2, 91% O), 935 (×3, 65% O), 943 (100% O), 963 (×2, 56% O), 965 (×2, 54% O), 976 (×3, 70% O), 995 (×3, 68% O), 996 (×3, 60% O), 1053 (64% O), 1069 (58% O), 1088 (×3, 62% O). In a polar crystal these are the transverse frequencies.", "Each element's frequency in cm⁻¹, if one of its atoms moved in every primitive cell, all in step, with the other atoms held, as a root mean square over sites and directions: Mg 268, Al 472, Si 680 and O 591. The root mean square of all the frequencies at Γ, with the three acoustic ones as zero, is 559 cm⁻¹."]}, "run_times": {"this_calculation": ["Our DFT code, HSEsol DFPT Γ-point phonons with their ground state (80 atoms, 2×2×2 k-mesh): 35 min on 32 vCPUs (AMD EPYC).", "Our DFT code, r²SCAN DFPT Γ-point phonons with their ground state, 2 runs (80 atoms): 34 s (2×2×2 k-mesh) and 3.2 min (3×3×3 k-mesh) on 16 vCPUs.", "Together these used 20 vCPU-hours."]}}